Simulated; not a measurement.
{"formula": "CoS6F2", "space_group": "P-1", "property": "electronic permittivity and Born charges", "method": {"name": "HSE06 perturbation theory, with the ions held, on the structure from r²SCAN+rVV10, in its magnetic order", "program": "dft", "known_error": "In our tests of HSE06 on 15 magnetic insulators, beside four in which it gave no value or didn't finish, the electronic permittivity was typically 6% from the measured one, and no crystal's mean error was much over 10%, except in two compounds of Eu, whose values were 20 and 51% too high, but no tested crystal was made of layers or chains."}, "notes": ["The indices and the reflectance, at normal incidence, hold well below the gap and above the vibrations, and the polarisability is by Clausius and Mossotti's relation. A single permittivity is a mean over directions, and the single index and the reflectance follow from the mean electronic permittivity. The principal indices are listed lowest first, and the birefringence is their spread.", "Tensors have x along a and y in the plane of a and b, and a Born tensor is that of the atom at its site's listed position, with a row for each direction of the field. An element's sites are numbered in the structure's order.", "The remaining notes are on the crystal's structure and ground state.", "Without a U, the gap in r²SCAN+rVV10 of a compound with moments on an open d shell can be several times too narrow.", "r²SCAN+rVV10 can choose the wrong magnetic order, or give one to a crystal that really has none."], "caution": "Some of these results are doubtful; see the notes after them.", "values": {"electronic_permittivity": 4.4, "refractive_index": 2.1, "principal_refractive_indices": [1.922, 2.079, 2.279], "birefringence": 0.357, "reflectance_below_the_gap": 0.126, "electronic_polarisability_Å3_per_formula_unit": 20.4, "electronic_permittivity_tensor": [[3.69, 0, 0.01], [0, 4.47, -0.33], [0.01, -0.33, 5.04]], "born_charges_e": [{"site": "Co", "mean": 2.49, "tensor": [[2.48, -0.11, -0.25], [-0.23, 2.32, -0.46], [-0.3, -0.48, 2.66]]}, {"site": "S1", "mean": 0.06, "tensor": [[-0.01, 0.09, 0.06], [0.01, 0.19, -0.07], [-0.22, -0.09, -0.01]]}, {"site": "S2", "mean": 0.0, "tensor": [[0.25, 0.18, -0.1], [0.08, 0.03, 0.31], [0.08, 0.39, -0.28]]}, {"site": "S3", "mean": 0.24, "tensor": [[0.17, -0.25, -0.06], [-0.05, 0.14, 0.05], [-0.01, 0.01, 0.41]]}, {"site": "F", "mean": -1.54, "tensor": [[-1.65, 0.04, 0.21], [0.06, -1.53, -0.06], [0.3, -0.06, -1.44]]}]}, "structure": {"cell": {"a": 3.601, "b": 6.89, "c": 6.711, "alpha": 76.96, "beta": 84.27, "gamma": 85}, "sites": [["Co", "1a", 0, 0, 0], ["S", "2i", -0.0569, 0.4287, 0.2415], ["S", "2i", 0.1494, 0.6975, 0.2652], ["S", "2i", 0.1692, 0.2311, 0.4815], ["F", "2i", 0.4511, 0.9333, 0.8449]], "relaxed_in": "r²SCAN+rVV10", "starting_structure": "a calculated one from the Alexandria database"}, "ground_state": {"method": "r²SCAN+rVV10", "program": "dft", "energy_above_hull_meV_per_atom": 199, "magnetic_order": "antiferromagnetic"}, "notes_on_the_results": {"notes": ["Where the gap without exact exchange is narrow or closed, as it is here, HSE06's electronic permittivity can be far off.", "The structure's stability wasn't tested in HSE06. In r²SCAN+rVV10 a vibration at Γ is imaginary, at 38i cm⁻¹."]}, "run_times": {"this_property": ["HSE06 single point (18 atoms, 36 k-points, spin-polarised): 75 s on 16 vCPUs (Intel Xeon).", "HSE06 DFPT permittivity and Born charges with their ground state (18 atoms, 36 k-points, further k-points of its own for the field's response, spin-polarised): 8.3 min on 32 vCPUs (Intel Xeon).", "Together these used 4.8 vCPU-hours."]}}